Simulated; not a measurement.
{"formula": "PdPt2Se6", "space_group": "P-31m", "property": "relaxed structure and formation energy", "method": {"name": "r²SCAN+rVV10", "program": "dft", "known_error": "On layered crystals in our tests, it missed measured formation enthalpies by 0.08 eV per atom and volumes by 1.9% on average. Its competing phases and elements may have used any of our builds. Put on one zero, their energies agreed within 0.13 meV per atom in nine of ten, but about one magnetic run in fifty ended in another state."}, "notes": ["A learned potential took the relaxation's first steps, and DFT finished it. No distortion of lower symmetry was looked for, except any that an order of spins or orbitals brings, so the crystal may be unstable against one.", "The values with spin–orbit coupling rest on a further run, with no atom moved. All the others leave it out.", "The hull is built from a list of measured and predicted phases of these elements, in the same method. Most of those were relaxed by a learned potential and then loosely by DFT, which in a few left the potential's cell as it was.", "In our tests the cohesive energies of 22 transition metals missed by 0.4 eV per atom on average, and a compound carries its elements' errors in proportion.", "The states at the Fermi level are averaged over about 0.1 eV.", "The formation energy is relative to fcc Pd (ferromagnetic in r²SCAN+rVV10, unlike the real metal; the moments lower that metal by about 10 meV per Pd atom), fcc Pt and trigonal Se.", "Our list of phases has no other structure of this formula, so none was compared."], "structure": {"cell": {"a": 6.487, "c": 5.045}, "sites": [["Pd", "1a", 0, 0, 0], ["Pt", "2c", "1/3", "2/3", 0], ["Se", "6k", 0.3357, 0, 0.2565]], "relaxed_in": "r²SCAN+rVV10", "before_relaxation": {"source": "a calculated one from the Alexandria database", "space_group": "P-31m", "cell": {"a": 6.58, "c": 5.113}, "sites": [["Pd", "1a", 0, 0, 0], ["Pt", "2c", "1/3", "2/3", 0], ["Se", "6k", 0.3361, 0, 0.2526]]}}, "values": {"formation_energy_eV_per_atom": -0.401, "energy_above_hull_meV_per_atom": 1, "cohesive_energy_eV_per_atom": 4.06, "band_gap_eV": 0.0, "states_at_fermi_level_per_eV_per_atom": 0.25, "unenhanced_sommerfeld_coefficient_mJ_per_K2_per_mol_of_atoms": 0.59, "density_g_per_cm3": 8.77, "volume_Å3_per_atom": 20.42, "magnetic_order": "none", "formation_energy_with_spin_orbit_eV_per_atom": -0.396, "band_gap_with_spin_orbit_eV": 0.0, "states_at_fermi_level_with_spin_orbit_per_eV_per_atom": 0.25, "dimensions_of_bonding": 2, "is_polar": false, "nearest_neighbours_Å": {"Pt–Se": 2.51, "Pd–Se": 2.53}, "neighbours": {"Pd": "6 Se at 2.53 Å [PdSe₆ octahedron, angles 84 to 96°]", "Pt": "6 Se at 2.51 Å [PtSe₆ octahedron, angles 84 to 96°]", "Se": "2 Pt at 2.51 Å and 1 Pd at 2.53 Å"}, "shortest_distances_of_other_pairs_Å": {"Pd–Pt": 3.75, "Pt–Pt": 3.75}, "lowest_mixture_of_other_formulas": [{"formula": "PtSe2", "space_group": "P-3m1", "share_of_atoms": 0.667, "formation_energy_eV_per_atom": -0.443, "structure_is_from": "the Materials Project"}, {"formula": "PdSe2", "space_group": "P-3m1", "share_of_atoms": 0.333, "formation_energy_eV_per_atom": -0.323, "structure_is_by_analogy": true}], "energy_above_that_mixture_meV_per_atom": 1}, "notes_on_the_results": {"notes": ["Through its 6 Se, Pd shares edges with 6 Pt. Through its 6 Se, Pt shares edges with 3 Pd and 3 Pt.", "The strongest bonds, judged by their lengths, form layers, and the shortest contact between those is Se–Se at 3.25 Å.", "The PdSe₂ in the mixture lies 9 meV per atom below a measured form, which is in space group Pbca (COD 1539273).", "The relaxed crystal is itself among the listed phases, one from Alexandria.", "No lower state came from starting with parallel or opposed spins.", "It has no gap, as the valence and conduction bands overlap, by at least 0.37 eV.", "With spin–orbit coupling it has no gap, as the valence and conduction bands overlap by at least 0.33 eV. Without it there is none, as they overlap by at least 0.37 eV. The two overlaps come from different k-points, so a change in them needn't all be the coupling's."]}, "run_times": {"relaxation_and_ground_state": ["The learned potential PET-MAD, first guess at the structure, which DFT may not use (9 atoms): 9 s on 4 vCPUs (Intel Xeon).", "r²SCAN+rVV10 single point, 6 runs (9 atoms): from 9 s (252 k-points, light settings) to 17 s (252 k-points, spin-polarised, light settings) on 4 vCPUs (AMD EPYC), summing to 78 s.", "r²SCAN+rVV10 single point, 3 runs (18 atoms, spin-polarised, light settings): from 13 s (144 k-points) to 33 s (126 k-points) on 16 vCPUs (AMD EPYC), summing to 73 s.", "r²SCAN+rVV10 relaxation, 2 runs (9 atoms): 13 s (252 k-points, 7 steps) and 13 s (640 k-points, 3 steps) on 16 vCPUs (AMD EPYC).", "r²SCAN+rVV10 single point with band energies, 2 runs (9 atoms, 288 k-points): 15 s (bands at 157 k-points) and 15 s (bands at 513 k-points) on 16 vCPUs (AMD EPYC).", "r²SCAN+rVV10 single point with band energies (9 atoms, 288 k-points, bands at 25 k-points): 15 s on 4 vCPUs (AMD EPYC).", "r²SCAN+rVV10 single point with density of states (9 atoms, 150 k-points, 1,200-point k-mesh for the density of states): 10 s on 16 vCPUs (AMD EPYC).", "r²SCAN+rVV10+SOC single point with density of states (9 atoms, 150 k-points, 1,200-point k-mesh for the density of states): 27 s on 16 vCPUs (AMD EPYC).", "r²SCAN+rVV10+SOC single point with band energies (9 atoms, 150 k-points, bands at 11 k-points): 9 s on 16 vCPUs (AMD EPYC).", "Together these used 53 vCPU-minutes."]}}